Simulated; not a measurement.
{"material": "amorphous SiO₂/largely crystalline HfO₂ with an oxide layer of 75% B and 25% P", "family": "dipole layers between amorphous silica and largely crystalline hafnia", "design": {"dopant": "P", "codopant": "B", "share": 75}, "added_cations_1e14_per_cm2": {"B": 5.44, "P": 1.81}, "method": "Learned potentials made this structure. NEP89 quenched the two films, and PET-MAD relaxed them, and then, with every mass set to 25 u, melted the middle of the stack at 5000 K, held it at 3200 K for 4.5 ps, cooled it to 1400 K in 9 ps and then to 100 K, and relaxed it. r²SCAN at 500 eV (PAW, Γ point, dipole correction) then relaxed it for up to 12 steps, towards 0.12 eV/Å. Atoms tagged 0 stayed where the potentials put them, and those tagged 2 moved as one body. The undoped stacks' and crystalline oxides' values were calculated beforehand in the DFT code, with the same PAW files. A threshold shift is the vacuum step of a blank, which is the same stack with a layer of HfO₂, less this stack's. In trials with P alone, no chain of bonds joined the silica to the hafnia in 3 of 16 cells. The shift of such a cell is that of two separate faces with the oxide between them, and not of a bonded gate stack.", "check_against_measurements": "This method missed its check: for six elements, differences between mean shifts were 0.32 V off, where 0.25 was allowed and predicting no change gives 0.44. That supports a large change's direction, and not its size. The other quantities are unchecked. No measured shift was compared for B. No measured shift was compared for P.", "limits": "There is no silicon channel, gate metal or fixed charge, and the layer was put at the interface by hand. The potentials have no explicit long-range electrostatics. PET-MAD's energies favour large dipoles more than r²SCAN's do, so it probably exaggerates differences between layers. The slab's free faces can set its gap. The melt's height is fixed by an assumed volume for each oxide, which the added thickness mostly repeats.", "note": "This is one small glass. Its step scatters from glass to glass by 0.6 to 1.2 V, depending on the layer, so only the mean of many is a prediction. A state's shares are as the DFT code divides it among the atoms, and another division would give other shares.", "zero_of_the_shifts": "The blank only adds HfO₂ to HfO₂, which should shift nothing, yet its vacuum step lies 0.26 ± 0.05 V from that of the stack with no layer, for an unknown cause. So the zero of these shifts is unsure by about that much, and those from the blank were mostly more negative than the measured ones.", "threshold_shift_of_all_cells_V": {"mean": -0.31, "standard_error": 0.099, "cells": 124, "mean_from_the_stack_with_no_layer": -0.061}, "r2SCAN": {"vacuum_step_hafnia_less_silica_eV": -1.187, "slab_gap_eV": 4.137, "highest_filled_state_shares": {"Si": 0.0, "O": 0.95, "Hf": 0.04, "B": 0.0, "P": 0.01}, "lowest_empty_state_shares": {"Si": 0.0, "O": 0.39, "Hf": 0.6, "B": 0.0, "P": 0.0}, "threshold_shift_V": -1.117, "largest_force_left_eV_per_angstrom": 0.117, "dopants": {"B": {"effective_coordination_number": 2.96, "oxygen_bond_angstrom": 1.364, "share_of_its_oxygens_on_Si": 0.56, "share_of_its_oxygens_on_Hf": 0.38}, "P": {"effective_coordination_number": 3.95, "oxygen_bond_angstrom": 1.532, "share_of_its_oxygens_on_Si": 0.12, "share_of_its_oxygens_on_Hf": 0.88}}, "Si_O_Si_bridges": 41, "oxygens_on_one_Si": 14, "O_O_bonds": 0}, "structure_from_the_learned_potentials": {"cell_angstrom": [10.5, 10.5, 29.0], "elements": "Si O Si Si Si O O Si O O Si O O O O O Si O Si O O O O Si O Si Si O O O O Si O O O Si Si Si O O O Si Si Si Si O Si O O O O O O Si O O Si O O O O O O O O O Si O O Si O O Hf Hf O O O O Hf O Hf O O O O O O O Hf O O O O Hf Hf O O O Hf Hf O O Hf Hf O O O Hf O O O O O O O Hf Hf O Hf O O O O O O O O Hf O Hf O Hf Hf O O Hf O Hf O Hf O Hf Hf O O O B P O B B O O O O O O B O O O P O B O B", "tags": "0001010000011000011101010110001101000011101101101010110000110100111010112122212111221112112122221221222122112211222122111122111212112112212211111111111111111111111111", "positions_angstrom": [[4.517, 4.554, 6.125], [3.075, 4.313, 6.819], [4.161, 9.939, 6.142], [10.165, 4.345, 11.806], [8.043, 7.101, 6.208], [4.402, 0.546, 10.102], [4.951, 3.144, 5.469], [3.866, 0.668, 8.623], [1.1, 3.578, 8.485], [8.564, 9.489, 8.574], [5.426, 1.963, 6.486], [0.036, 8.928, 10.286], [1.381, 0.346, 11.675], [9.339, 2.092, 8.214], [1.422, 2.11, 6.378], [8.844, 5.83, 5.612], [1.598, 0.598, 6.959], [9.123, 5.61, 11.998], [5.018, 0.739, 11.56], [8.176, 7.77, 10.758], [9.036, 8.365, 6.27], [7.74, 7.489, 13.407], [6.899, 2.22, 7.051], [9.296, 3.052, 14.446], [2.257, 0.732, 8.437], [5.437, 5.243, 10.855], [8.92, 9.059, 10.093], [7.51, 6.721, 7.706], [4.508, 1.939, 7.84], [8.569, 0.456, 6.317], [1.406, 4.689, 15.682], [1.613, 7.778, 13.846], [5.689, 4.797, 7.232], [0.759, 6.406, 13.951], [2.621, 10.382, 5.923], [6.006, 6.187, 8.004], [9.541, 4.578, 6.327], [8.461, 1.982, 6.832], [6.413, 6.019, 11.89], [5.47, 6.149, 9.522], [1.262, 4.707, 11.745], [9.264, 9.726, 7.107], [2.714, 4.192, 12.307], [0.13, 5.595, 15.254], [1.624, 3.633, 6.932], [5.331, 2.308, 11.794], [0.652, 9.403, 11.697], [5.227, 0.574, 5.671], [8.597, 10.453, 10.844], [0.638, 4.596, 6.068], [2.64, 2.543, 12.291], [5.017, 7.252, 7.284], [1.619, 8.257, 12.29], [7.89, 6.706, 11.995], [9.304, 4.631, 7.961], [4.519, 5.859, 5.134], [5.155, 7.275, 5.657], [0.322, 10.137, 7.151], [9.969, 3.2, 12.967], [6.441, 10.481, 11.75], [6.736, 7.377, 5.273], [9.352, 4.594, 14.988], [4.384, 8.617, 5.236], [4.37, 9.854, 7.782], [9.897, 9.527, 12.747], [9.776, 3.629, 10.408], [2.422, 1.01, 12.73], [8.979, 3.137, 5.81], [3.868, 0.13, 12.502], [10.008, 3.449, 8.846], [3.954, 4.836, 11.418], [2.297, 0.544, 14.256], [3.73, 2.994, 22.345], [1.744, 8.98, 19.573], [8.973, 1.583, 21.86], [3.732, 1.622, 23.82], [1.983, 4.112, 22.043], [3.066, 8.034, 14.433], [0.231, 2.998, 22.341], [7.478, 0.38, 19.562], [7.105, 0.34, 14.823], [9.359, 5.338, 18.768], [5.479, 1.584, 21.859], [3.728, 6.882, 23.791], [3.758, 9.819, 16.668], [1.29, 8.577, 17.743], [5.265, 0.882, 14.671], [1.985, 9.369, 22.031], [5.337, 6.902, 19.718], [3.835, 1.776, 17.312], [7.231, 4.442, 23.864], [0.14, 7.95, 20.215], [3.727, 4.44, 23.866], [0.234, 8.252, 22.312], [5.479, 5.59, 23.429], [8.979, 4.109, 22.049], [7.075, 5.698, 19.835], [3.736, 9.678, 23.85], [8.983, 0.328, 23.437], [7.008, 9.378, 18.3], [5.478, 4.11, 22.054], [0.233, 4.442, 23.858], [7.233, 8.249, 22.316], [5.789, 1.762, 19.733], [0.23, 6.882, 23.783], [5.476, 6.837, 21.837], [4.384, 5.468, 18.978], [8.87, 6.937, 19.715], [5.488, 9.367, 22.034], [1.983, 6.842, 21.833], [2.761, 0.192, 18.851], [2.225, 3.781, 18.688], [7.228, 1.624, 23.821], [0.235, 9.68, 23.85], [0.232, 1.623, 23.811], [9.287, 1.303, 19.852], [3.735, 8.25, 22.313], [7.228, 6.882, 23.792], [3.962, 3.896, 17.884], [3.897, 2.459, 20.149], [6.715, 7.039, 15.477], [7.065, 10.442, 16.686], [8.975, 6.838, 21.834], [7.237, 9.679, 23.855], [7.478, 2.857, 20.223], [3.663, 8.192, 20.107], [0.408, 0.167, 19.847], [1.982, 5.59, 23.422], [7.111, 8.202, 20.145], [7.228, 2.996, 22.347], [0.114, 2.795, 20.266], [3.974, 9.892, 14.646], [8.98, 5.59, 23.424], [5.892, 3.104, 18.283], [6.051, 8.989, 14.281], [5.486, 0.328, 23.438], [1.986, 1.586, 21.858], [7.682, 4.285, 18.573], [8.983, 9.367, 22.032], [1.986, 0.328, 23.436], [8.87, 9.515, 14.902], [1.874, 2.095, 19.55], [10.164, 8.655, 16.7], [5.158, 0.05, 18.614], [7.976, 2.139, 14.379], [10.126, 6.736, 16.246], [7.494, 0.627, 11.106], [10.168, 1.687, 17.013], [9.808, 0.207, 17.031], [6.356, 2.746, 10.988], [9.89, 9.306, 14.068], [10.228, 2.224, 15.558], [6.306, 3.943, 10.406], [8.738, 8.321, 18.102], [1.01, 1.856, 17.647], [3.728, 4.507, 16.036], [2.951, 4.635, 13.827], [2.7, 4.606, 15.184], [9.059, 2.382, 17.901], [0.562, 8.826, 14.69], [6.851, 5.404, 17.131], [3.865, 0.353, 17.77], [5.998, 7.575, 17.742], [6.802, 7.831, 14.376], [7.408, 1.924, 10.705], [6.509, 6.647, 16.766]]}, "structure_after_r2SCAN": {"cell_angstrom": [10.5, 10.5, 29.0], "elements": "Si O Si Si Si O O Si O O Si O O O O O Si O Si O O O O Si O Si Si O O O O Si O O O Si Si Si O O O Si Si Si Si O Si O O O O O O Si O O Si O O O O O O O O O Si O O Si O O Hf Hf O O O O Hf O Hf O O O O O O O Hf O O O O Hf Hf O O O Hf Hf O O Hf Hf O O O Hf O O O O O O O Hf Hf O Hf O O O O O O O O Hf O Hf O Hf Hf O O Hf O Hf O Hf O Hf Hf O O O B P O B B O O O O O O B O O O P O B O B", "tags": "0001010000011000011101010110001101000011101101101010110000110100111010112122212111221112112122221221222122112211222122111122111212112112212211111111111111111111111111", "positions_angstrom": [[4.517, 4.554, 6.125], [3.075, 4.313, 6.819], [4.161, 9.939, 6.142], [10.282, 4.539, 11.811], [8.043, 7.101, 6.208], [4.326, 0.534, 10.122], [4.951, 3.144, 5.469], [3.866, 0.668, 8.623], [1.1, 3.578, 8.485], [8.564, 9.489, 8.574], [5.426, 1.963, 6.486], [0.177, 9.242, 10.337], [1.496, 0.678, 11.843], [9.339, 2.092, 8.214], [1.422, 2.11, 6.378], [8.844, 5.83, 5.612], [1.598, 0.598, 6.959], [9.219, 5.79, 12.024], [5.062, 0.855, 11.496], [8.366, 7.964, 10.821], [9.036, 8.365, 6.27], [7.908, 7.755, 13.464], [6.899, 2.22, 7.051], [9.564, 3.447, 14.576], [2.257, 0.732, 8.437], [5.559, 5.475, 10.948], [9.053, 9.244, 10.109], [7.51, 6.721, 7.706], [4.508, 1.939, 7.84], [8.569, 0.456, 6.317], [1.672, 5.156, 15.834], [1.834, 8.185, 13.912], [5.689, 4.797, 7.232], [1.004, 6.804, 14.028], [2.621, 10.382, 5.923], [6.006, 6.187, 8.004], [9.541, 4.578, 6.327], [8.461, 1.982, 6.832], [6.514, 6.348, 11.92], [5.506, 6.232, 9.528], [1.378, 4.943, 11.796], [9.264, 9.726, 7.107], [2.831, 4.472, 12.414], [0.393, 6.021, 15.351], [1.624, 3.633, 6.932], [5.343, 2.438, 11.619], [0.777, 9.725, 11.762], [5.227, 0.574, 5.671], [8.694, 10.662, 10.782], [0.638, 4.596, 6.068], [2.791, 2.833, 12.431], [5.017, 7.252, 7.284], [1.794, 8.615, 12.343], [8.032, 6.941, 12.065], [9.304, 4.631, 7.961], [4.519, 5.859, 5.134], [5.155, 7.275, 5.657], [0.322, 10.137, 7.151], [10.13, 3.471, 13.048], [6.497, 10.62, 11.598], [6.736, 7.377, 5.273], [9.635, 5.011, 15.042], [4.384, 8.617, 5.236], [4.37, 9.854, 7.782], [10.009, 9.799, 12.804], [9.892, 3.758, 10.427], [2.585, 1.308, 12.879], [8.979, 3.137, 5.81], [4.004, 0.389, 12.607], [10.008, 3.449, 8.846], [4.084, 5.082, 11.522], [2.543, 0.902, 14.426], [4.082, 3.51, 22.509], [2.071, 9.445, 19.71], [9.326, 2.099, 22.024], [4.085, 2.138, 23.983], [2.335, 4.628, 22.207], [3.284, 8.452, 14.504], [0.584, 3.513, 22.504], [7.835, 0.881, 19.716], [7.37, 0.742, 14.986], [9.688, 5.823, 18.923], [5.831, 2.099, 22.023], [4.08, 7.398, 23.954], [4.106, 10.283, 16.827], [1.606, 9.02, 17.879], [5.526, 1.263, 14.737], [2.338, 9.884, 22.195], [5.663, 7.386, 19.872], [4.172, 2.24, 17.468], [7.583, 4.958, 24.028], [0.473, 8.444, 20.374], [4.079, 4.956, 24.029], [0.586, 8.768, 22.475], [5.831, 6.106, 23.593], [9.331, 4.625, 22.212], [7.416, 6.192, 20.007], [4.089, 10.194, 24.013], [9.336, 0.843, 23.601], [7.37, 9.859, 18.489], [5.831, 4.626, 22.217], [0.585, 4.958, 24.022], [7.586, 8.764, 22.479], [6.137, 2.253, 19.891], [0.582, 7.398, 23.947], [5.828, 7.353, 22.001], [4.742, 5.958, 19.074], [9.219, 7.424, 19.88], [5.84, 9.882, 22.198], [2.335, 7.358, 21.997], [3.091, 0.657, 18.998], [2.594, 4.268, 18.776], [7.58, 2.14, 23.985], [0.587, 10.195, 24.013], [0.585, 2.139, 23.974], [9.646, 1.806, 20.021], [4.087, 8.765, 22.477], [7.58, 7.398, 23.956], [4.331, 4.383, 17.968], [4.244, 2.949, 20.292], [7.066, 7.519, 15.649], [7.347, 10.895, 16.845], [9.327, 7.354, 21.998], [7.59, 10.195, 24.018], [7.821, 3.361, 20.38], [4.012, 8.681, 20.257], [0.733, 0.638, 19.985], [2.334, 6.106, 23.586], [7.455, 8.698, 20.306], [7.58, 3.512, 22.51], [0.481, 3.289, 20.41], [4.242, 10.28, 14.789], [9.332, 6.106, 23.588], [6.245, 3.568, 18.426], [6.315, 9.37, 14.37], [5.838, 0.844, 23.602], [2.339, 2.101, 22.022], [8.002, 4.784, 18.749], [9.335, 9.883, 22.196], [2.338, 0.844, 23.599], [9.064, 9.863, 14.997], [2.234, 2.605, 19.667], [10.495, 9.086, 16.816], [5.493, 0.528, 18.789], [8.244, 2.537, 14.62], [10.403, 7.174, 16.337], [7.559, 0.796, 11.022], [10.514, 2.127, 17.127], [10.17, 0.645, 17.058], [6.445, 2.926, 10.973], [10.065, 9.648, 14.14], [10.563, 2.703, 15.683], [6.497, 4.198, 10.585], [9.085, 8.792, 18.242], [1.351, 2.303, 17.772], [4.006, 4.945, 16.106], [3.093, 4.945, 13.92], [2.936, 5.008, 15.293], [9.411, 2.801, 18.032], [0.778, 9.239, 14.738], [7.15, 5.885, 17.302], [4.208, 0.819, 17.933], [6.341, 8.068, 17.911], [7.07, 8.212, 14.48], [7.498, 2.112, 10.679], [6.839, 7.14, 16.938]]}, "run_times": ["melt and quench of 2 cells with the learned potential PET-MAD, 64 runs (166 atoms): 1,981 to 5,864 s each on 4 vCPUs (AMD EPYC, Intel Xeon).", "r²SCAN relaxation, 127 runs (166 atoms): 99 to 917 s each on 16 vCPUs (AMD EPYC, Intel Xeon).", "HSE06 single point, 4 runs (166 atoms): 399 to 1,049 s each on 16 vCPUs (AMD EPYC, Intel Xeon)."]}